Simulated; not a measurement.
{"material": "P4/mmm CuAu(101) on Cmcm HfSi₂(001)", "family": "joints between two conductors", "design": {"substrate": "HfSi2", "film": "CuAu", "fit": 1}, "method": "One abrupt interface between two stoichiometric slabs in vacuum, at 0 K, with the film strained to the substrate. Indices are on the axes of each space group's standard setting. Each crystal was relaxed beforehand in r²SCAN+rVV10 in VASP. The learned potential PET-MAD ranked its faces and endings, and with D3 chose the arrangement, and but for magnetic metals and some other magnets set the film's thinning and inner displacements and each slab's far face, which DFT holds as they are. r²SCAN+rVV10 in our DFT code (PAW, 480 eV, dipole correction) relaxed up to 6 Å on each side of the interface, and the same atoms of each slab alone, for up to three pairs of endings. The values are those of the pair with the highest work of separation less the cost of its two cuts, which is the potential's less what the bare slabs gain in DFT.", "check_against_measurements": {"summary": "The works were compared with published values for 30 pairs. The 6 pairs of solid elements, whose values rest on estimated surface energies, were 0.27 J/m² off (root mean square), but the 24 of a metal on a carbide, nitride or boride, mostly measured as liquid drops and then raised by 28% (the median by which the solid metals' calculated surface energies exceed their liquids' measured surface tensions), were 1.3 J/m² too high on average, and their differences hardly beat predicting none (1.15 against 1.26 J/m²). The work functions of 41 faces, nearly all of elements, were 0.31 eV off, and 0.11 eV too low on average. Works between other compounds, and the distance, are unchecked. About a fifth of the library was added after this comparison: most of its magnets, ordered alloys and semimetals, every crystal of over 24 atoms, and those with Pr, Nd or a noble gas.", "properties": {"work of separation": {"bar": "missed, with an error in a change of 1.18 J/m², against a bar of 0.45 and 1.44 for predicting no change", "least_change_taken_as_resolved": "1.45 J/m²"}, "contact potential": {"bar": "missed, with an error in a change of 0.41 eV, against a bar of 0.30 and 0.82 for predicting no change", "least_change_taken_as_resolved": "0.45 eV"}}}, "warnings": ["Nothing tests how far the two crystals would react in time, or whether this interface could be grown. Other faces, endings or oxygen contents can give very different values."], "caution": "Some of these results are doubtful; see the notes after them.", "substrate": {"formula": "HfSi2", "space_group": "Cmcm", "face": "(001)", "cells_in_the_ending": 1, "outer_planes_before_relaxing": "HfSi₂, HfSi₂ at 1.8 Å", "on_the_relaxed_bare_face": "each element's outermost atom lies at a depth of 0.0 Å for Si and 0.2 Å for Hf", "bare_work_function_eV": 4.45}, "film": {"formula": "CuAu", "space_group": "P4/mmm", "face": "(101)", "cells_in_the_ending": 1, "outer_planes_before_relaxing": "CuAu, CuAu at 2.2 Å", "on_the_relaxed_bare_face": "each element's outermost atom lies at a depth of 0.0 Å for Au and 0.1 Å for Cu", "note": "The lattice lengths are the unstrained crystal's, and the bare levels the strained film's.", "bare_work_function_eV": 4.98}, "fit": "4 cells of CuAu(101) on 2 of HfSi₂(001), with [12-1] along [100], in 53.1 Å² and 90 atoms; the film is strained by +2.5% and −0.4% in the plane and −0.8% along its normal", "values": {"work_of_separation_J_per_m2": 2.7, "shortest_distance_across_A": 2.37, "contact_potential_eV": 0.53}, "standard_errors": {}, "definitions": {"work_of_separation_J_per_m2": "The energy to part the interface into two relaxed slabs, with the film still strained.", "shortest_distance_across_A": "The shortest distance between an atom of the substrate and one of the film.", "contact_potential_eV": "The film's work function less the substrate's, on the bare faces that join."}, "search": ["the learned potential PET-MAD, with D3's dispersion, relaxed 32 placings, and has a work of separation of 3.01 J/m² for this one", "HfSi₂ ends, before relaxing and in one cell of its face, in HfSi₂, HfSi₂ at 1.8 Å", "CuAu ends, before relaxing and in one cell of its face, in CuAu, CuAu at 2.2 Å", "CuAu's (101) is (111) on the fcc-like axes that are often used for it"], "other_endings": [], "bonding": "shortest distance across 2.37 Å (Au–Si, the film's atom first); contacts within 1.17 times their covalent radii and 0.7 Å of both atoms' shortest: Au–Si 7.5 per nm² at 2.37–2.78 Å, Cu–Si 13.2 per nm² at 2.37–2.72 Å, Au–Hf 3.8 per nm² at 2.70–3.04 Å, Cu–Hf 7.5 per nm² at 2.72–3.18 Å", "structure": {"cell_A": [[-7.299, 0.0, 0.0], [1.825, -7.271, 0.0], [0.0, 0.0, 38.4]], "symbols": "Hf Si Si Hf Si Si Hf Si Si Hf Si Si Hf Si Si Hf Si Si Hf Si Si Hf Si Si Hf Si Si Hf Si Si Hf Si Si Hf Si Si Hf Si Si Hf Si Si Cu Au Cu Au Cu Au Cu Au Cu Au Cu Au Cu Au Cu Au Cu Au Cu Au Cu Au Cu Au Cu Au Cu Au Cu Au Cu Au Cu Au Cu Au Cu Au Cu Au Cu Au Cu Au Cu Au Cu Au", "substrate_atoms": 42, "positions_from_the_learned_potential_A": [[-5.47, -5.75, 7.36], [-5.47, -0.54, 7.09], [0.01, -3.69, 7.37], [0.0, -1.5, 9.02], [0.0, -6.55, 9.08], [-5.47, -3.63, 9.04], [-5.47, -5.73, 10.91], [-5.47, -0.81, 10.89], [0.0, -3.63, 10.92], [-0.0, -1.53, 12.72], [0.0, -6.49, 12.72], [-5.47, -3.63, 12.72], [-5.48, -5.75, 14.54], [-5.46, -0.76, 14.52], [0.01, -3.65, 14.52], [0.02, -1.51, 16.28], [-0.01, -6.57, 16.37], [-5.48, -3.63, 16.39], [-5.51, -5.77, 18.1], [-5.62, -0.66, 18.32], [-0.04, -3.55, 18.17], [-1.82, -5.75, 7.36], [-1.82, -0.54, 7.09], [-3.64, -3.69, 7.37], [-3.65, -1.5, 9.02], [-3.65, -6.55, 9.08], [-1.82, -3.63, 9.04], [-1.82, -5.73, 10.91], [-1.82, -0.81, 10.89], [-3.65, -3.63, 10.92], [-3.65, -1.53, 12.72], [-3.65, -6.49, 12.72], [-1.82, -3.63, 12.72], [-1.82, -5.75, 14.53], [-1.84, -0.79, 14.52], [-3.64, -3.64, 14.54], [-3.68, -1.5, 16.34], [-3.65, -6.52, 16.38], [-1.8, -3.65, 16.35], [-1.79, -5.78, 18.14], [-1.72, -0.91, 18.19], [-3.58, -3.64, 18.06], [-1.47, -2.6, 31.23], [-6.24, -1.66, 31.31], [-7.17, -0.49, 29.1], [-0.1, -3.21, 29.06], [-1.01, -2.02, 26.9], [-5.8, -1.11, 26.9], [-4.88, -7.13, 24.66], [0.41, -2.58, 24.72], [-0.41, -1.27, 22.54], [-5.19, -0.47, 22.53], [-4.31, -6.78, 20.31], [-6.46, -2.12, 20.3], [-3.75, -0.78, 31.23], [0.6, -7.11, 31.31], [-0.33, -5.94, 29.1], [-2.38, -1.4, 29.06], [-3.29, -0.2, 26.9], [1.04, -6.57, 26.9], [0.15, -5.34, 24.68], [-1.88, -0.87, 24.77], [-0.76, -6.83, 22.74], [-5.66, -5.82, 22.41], [0.35, -4.71, 20.22], [-1.47, -0.11, 20.38], [0.81, -4.41, 31.23], [-3.96, -3.47, 31.31], [-4.89, -2.31, 29.1], [-5.12, -5.03, 29.06], [-6.03, -3.84, 26.9], [-3.52, -2.93, 26.9], [-4.35, -1.74, 24.66], [-4.69, -4.44, 24.78], [-5.42, -3.12, 22.56], [-2.92, -2.16, 22.16], [-3.69, -1.53, 19.37], [-4.32, -4.09, 20.34], [-4.2, -6.23, 31.23], [-1.68, -5.29, 31.31], [-2.61, -4.12, 29.1], [-2.84, -6.85, 29.06], [-3.75, -5.66, 26.9], [-1.24, -4.75, 26.9], [-2.15, -3.5, 24.68], [-2.36, -6.25, 24.74], [-3.26, -4.76, 22.72], [-0.69, -3.97, 22.52], [-1.75, -3.16, 19.9], [-2.0, -5.82, 20.82]], "relaxed_positions_A": [[-5.47, -5.75, 7.36], [-5.47, -0.54, 7.09], [0.01, -3.69, 7.37], [0.0, -1.5, 9.02], [0.0, -6.55, 9.08], [-5.47, -3.63, 9.04], [-5.47, -5.73, 10.91], [-5.47, -0.81, 10.89], [0.0, -3.63, 10.92], [0.0, -1.53, 12.72], [0.0, -6.49, 12.72], [-5.47, -3.63, 12.72], [-5.48, -5.76, 14.56], [-5.47, -0.77, 14.53], [0.01, -3.65, 14.54], [0.01, -1.51, 16.3], [-0.02, -6.56, 16.38], [-5.49, -3.63, 16.42], [-5.5, -5.77, 18.11], [-5.6, -0.69, 18.31], [-0.05, -3.6, 18.16], [-1.82, -5.75, 7.36], [-1.82, -0.54, 7.09], [-3.64, -3.69, 7.37], [-3.65, -1.5, 9.02], [-3.65, -6.55, 9.08], [-1.82, -3.63, 9.04], [-1.82, -5.73, 10.91], [-1.82, -0.81, 10.89], [-3.65, -3.63, 10.92], [-3.65, -1.53, 12.72], [-3.65, -6.49, 12.72], [-1.82, -3.63, 12.72], [-1.83, -5.75, 14.53], [-1.84, -0.78, 14.54], [-3.65, -3.63, 14.55], [-3.67, -1.5, 16.38], [-3.64, -6.54, 16.39], [-1.81, -3.65, 16.36], [-1.81, -5.77, 18.14], [-1.72, -0.86, 18.2], [-3.59, -3.68, 18.06], [-1.47, -2.6, 31.24], [-6.24, -1.66, 31.31], [-7.18, -0.49, 29.11], [-0.1, -3.22, 29.07], [-1.01, -2.03, 26.91], [-5.8, -1.12, 26.91], [-4.89, -7.12, 24.67], [0.41, -2.57, 24.74], [-0.39, -1.22, 22.55], [-5.15, -0.43, 22.55], [-4.28, -6.8, 20.31], [-6.44, -2.12, 20.33], [-3.75, -0.78, 31.24], [0.6, -7.11, 31.31], [-0.33, -5.95, 29.11], [-2.38, -1.4, 29.07], [-3.3, -0.21, 26.91], [1.04, -6.57, 26.91], [0.16, -5.34, 24.69], [-1.89, -0.86, 24.76], [-0.73, -6.76, 22.76], [-5.61, -5.78, 22.42], [0.37, -4.69, 20.25], [-1.45, -0.07, 20.41], [0.81, -4.42, 31.24], [-3.96, -3.48, 31.31], [-4.89, -2.31, 29.11], [-5.12, -5.04, 29.07], [-6.03, -3.84, 26.91], [-3.52, -2.94, 26.91], [-4.34, -1.74, 24.69], [-4.69, -4.43, 24.79], [-5.39, -3.07, 22.59], [-2.9, -2.09, 22.14], [-3.67, -1.58, 19.35], [-4.33, -4.1, 20.37], [-4.2, -6.24, 31.24], [-1.68, -5.3, 31.31], [-2.61, -4.13, 29.11], [-2.84, -6.85, 29.07], [-3.75, -5.66, 26.91], [-1.24, -4.75, 26.91], [-2.14, -3.49, 24.71], [-2.36, -6.24, 24.75], [-3.22, -4.68, 22.75], [-0.67, -3.9, 22.53], [-1.72, -3.17, 19.97], [-1.99, -5.77, 20.83]], "largest_force_eV_per_A": 0.031}, "notes_on_the_results": {"warnings": ["The calculated cell of CuAu differs in shape from its measured one by over 5%, so the fit and the strains may not be the real crystal's."]}, "run_times": ["structure search with the learned potential PET-MAD and D3 (90 atoms): 183 s on 16 vCPUs (AMD EPYC).", "r²SCAN+rVV10 relaxation of a slab in our DFT code, 3 runs (42 to 90 atoms): 38 to 107 s each on 16 vCPUs (AMD EPYC).", "r²SCAN+rVV10 single point of a slab in our DFT code, 3 runs (42 to 90 atoms): 58 to 481 s each on 16 vCPUs (AMD EPYC, Intel Xeon)."]}